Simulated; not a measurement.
{"formula": "Sc2HfNi", "space_group": "Cmcm", "property": "orbital make-up of the electronic states", "method": {"name": "r²SCAN, with Löwdin's projections of the states", "program": "our DFT code", "known_error": "In our tests on 61 crystals, our DFT code and VASP agreed within 0.05 eV on a centre and 1 point on a share nine times in ten, but another choice of orbitals often changes a share by 10 to 60% of itself, and typically moves a centre by 0.1 eV, or by 0.3 for an early metal's d and 0.7 for a metal's p."}, "notes": ["Our DFT code projects the states on free atoms' orbitals, made orthogonal by Löwdin's method, and our own script averages over energy, so counts and shares are approximate.", "A shell's centre is the mean energy of the middle 80% of its filled states, over all its element's atoms, and its marks are the means around their 10% and 90% points. Its count includes its share of the bonds, so a formally empty shell has one too.", "Energies are from the Fermi level, and states are counted down to −12 eV, or −17 for Sc 3d and Hf 5d. A shell may have gaps between its marks, so its centre is a mean and needn't be a level. Weight in a distant band can pull a mark far out, and the centre too.", "Densities of states are of both spins, and are converged to about 5%, except beside narrow peaks and in dips. Those at the Fermi level are averaged over about 0.1 eV, so beside a steep edge they take in its tail.", "The rest of the states lies in shells that aren't named, such as most elements' outer s, or in no orbital, as between the atoms. Most metals' empty p shells aren't projected on, so their neighbours' counts and shares take in part of that weight.", "The d shell of Sc is wide enough to take in part of the neighbours' states, so its weight in the filled states and at the Fermi level can be too high.", "These states are calculated without spin–orbit coupling, which would split Hf 5d."], "structure": {"cell": {"a": 3.255, "b": 11.141, "c": 8.817}, "sites": [["Sc", "8f", 0, 0.133, 0.0676], ["Hf", "4c", 0, 0.429, 0.25], ["Ni", "4c", 0, 0.7491, 0.25]], "relaxed_in": "r²SCAN", "starting_structure": "a calculated one from the Alexandria database"}, "values": {"filled_shells": {"Sc 3d": {"electrons_per_atom": 1.8, "centre_eV": -1.44, "lower_mark_eV": -3.2, "upper_mark_eV": -0.2}, "Hf 5d": {"electrons_per_atom": 3.2, "centre_eV": -1.53, "lower_mark_eV": -3.2, "upper_mark_eV": -0.3}, "Ni 3d": {"electrons_per_atom": 8.8, "centre_eV": -2.43, "lower_mark_eV": -3.0, "upper_mark_eV": -1.6}}, "states_at_the_fermi_level_per_eV_per_atom": 1.02, "mean_states_per_eV_per_atom_in_ranges_from_the_fermi_level": {"−1.5 to 0 eV": 0.91, "−0.3 to 0 eV": 0.92, "0 to 0.3 eV": 1.0, "0 to 1.5 eV": 1.07}, "shares_at_the_fermi_level_percent": {"Sc 3d": 44, "Hf 5d": 25, "Ni 3d": 13, "the rest": 19}, "states_at_the_fermi_level_per_eV_per_atom_of_its_element": {"Sc 3d": 0.9, "Hf 5d": 1.01, "Ni 3d": 0.51}}, "ground_state": {"method": "r²SCAN", "program": "our DFT code", "energy_above_hull_meV_per_atom": 63, "magnetic_order": "none"}, "notes_on_the_results": {"notes": ["Within 1.5 eV of the Fermi level the density of states, per eV and atom and averaged over about 0.1 eV, is highest (1.48) at the upper end of that range. Within 1.5 eV of the Fermi level it is lowest (0.56) at −1.00 eV."]}, "run_times": {"this_property": ["Our DFT code, r²SCAN single point with density of states (8 atoms, 484 k-points, 3,528-point k-mesh for the density of states): 72 s on 16 vCPUs (Intel Xeon)."]}}